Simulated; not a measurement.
{"formula": "LaCrFe11", "space_group": "Imm2", "property": "Bader charges", "method": {"name": "r²SCAN, with Bader's analysis of the density", "program": "our DFT code", "known_error": "In our tests on over 100 crystals, our DFT code's and VASP's mean charges of an element differed by 0.01 e in the median, and by about 0.3 e at most, in perchlorates, where our DFT code's match a calculation with all the electrons."}, "notes": ["Sites are numbered by element in the order of the structure's list, and are given only where an element's atoms differ by 0.05 e or more.", "A Bader charge is not an oxidation state: in a salt it's usually smaller, and in an alloy it also counts how the atoms share the space.", "Our own script averages the atoms' charges, and gives any maximum of the density on a bond between two like atoms of a non-metal or metalloid to those atoms.", "Electrons between the atoms, as in an electride, count as an atom's unless the density has a maximum there.", "The remaining notes are on the crystal's structure and ground state.", "r²SCAN puts the magnetic metals Cr, Fe and Co too low in energy beside many of their compounds, so one that has been made can seem unstable, most of all where that element is among its competing phases.", "r²SCAN can give a metal moments that are too large, or that the real one lacks, and can choose the wrong order."], "structure": {"cell": {"a": 4.797, "b": 8.587, "c": 8.708}, "sites": [["La", "2a", 0, 0, 0], ["Cr", "2a", 0, 0, 0.3698], ["Fe", "2a", 0, 0, 0.6436], ["Fe", "2b", 0, 0.5, 0.2677], ["Fe", "2b", 0, 0.5, 0.7431], ["Fe", "4d", 0, 0.2778, 0.5092], ["Fe", "4d", 0, 0.359, 0.0092], ["Fe", "8e", 0.248, 0.2487, 0.7555]], "relaxed_in": "r²SCAN", "starting_structure": "a guess, made by putting other elements into another crystal's structure, and relaxing or resizing it with learned potentials"}, "values": {"mean_charges_e": {"La": 1.36, "Cr": 0.52, "Fe": -0.17}, "charges_of_unlike_sites_e": {"Fe1": -0.01, "Fe2": -0.17, "Fe3": -0.27, "Fe4": -0.19, "Fe5": 0.03, "Fe6": -0.28}, "mean_basin_volumes_Å3": {"La": 19.6, "Cr": 12.3, "Fe": 13.4}}, "ground_state": {"method": "r²SCAN", "program": "our DFT code", "energy_above_hull_meV_per_atom": 85, "magnetic_order": "ferrimagnetic"}, "run_times": {"this_property": ["Our DFT code, r²SCAN single point with Bader charges (13 atoms, 540 k-points, spin-polarised): 2.4 min on 16 vCPUs (Intel Xeon)."]}}